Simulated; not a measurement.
{"formula": "HfS2", "space_group": "R-3m", "property": "point defect", "of": {"defect": "P on S's site", "site": ["S", "6c", 0, 0, 0.3755]}, "method": {"name": "DD-RSH-CAM supercell at one k-point, with the atoms held where r²SCAN+rVV10 left them after a search in PBEsol, and corrected for its size", "program": "VASP 6.6.1, with our DFT code for the band gap and the permittivities, and pydefect 0.10.1 for the correction", "known_error": "Four deep acceptors' levels were 0.4 to 1.2 eV deeper than measured."}, "notes": ["Charges from +3 to −1 were calculated, in a supercell of 48 atoms whose images lie 9.6 Å apart. There, at one mean-value k-point, away from Γ, VASP relaxed 17 defect structures with PBEsol, and then, with r²SCAN+rVV10, the best at each charge that the defect held. A relaxation stops, often at its first step in the second functional, once it is predicted to gain under 4 meV more in the first or 8 meV in the second, and that gain is counted. One that runs out of steps may have up to 50 meV left. The size correction (after Kumagai and Oba) uses a static permittivity of 5 to 36 by axis. Of two sites it is on the one that is lowest at a charge of −1, by 0.03 eV in PBEsol. Its other charges were started only there, and on another site its levels may differ.", "The remaining notes are on the crystal's structure and ground state.", "The gap in r²SCAN+rVV10 is typically 20 to 30% too narrow, by our tests."], "caution": "Some of these results are doubtful; see the notes after them.", "values": {"host_band_gap_eV": 2.06, "stable_charges": [3, -1], "further_charges_may_be_stable": true, "transition_levels": [{"charges": "+3/-1", "above_valence_band_eV": 1.03, "below_conduction_band_eV": 1.02}]}, "structure": {"cell": {"a": 3.632, "c": 35.655}, "sites": [["Hf", "6c", 0, 0, 0.0824], ["S", "6c", 0, 0, 0.2106], ["S", "6c", 0, 0, 0.3755]], "relaxed_in": "r²SCAN+rVV10", "starting_structure": "a calculated one from the Alexandria database"}, "ground_state": {"method": "r²SCAN+rVV10", "program": "our DFT code", "energy_above_hull_meV_per_atom": 0, "magnetic_order": "none"}, "notes_on_the_results": {"notes": ["VASP then ran DD-RSH-CAM on six of the defect's structures and on the perfect cell, with the atoms held. Those are the states that were stable in r²SCAN or might become so, and the hybrid hasn't tested any other charge. The valence-band top is the perfect cell's highest level, moved by r²SCAN's step from its k-point to the true top, and the gap of 2.1 eV is DD-RSH-CAM's by our DFT code. These values leave out spin–orbit coupling, which hardly changes the ground state's gap. DD-RSH-CAM's share of exact exchange falls from 100% at short range to 14% at long range, which is the inverse of the crystal's electronic permittivity, and is half way between at 0.4 Å. Where a band edge is made of d levels whose shell isn't full, DD-RSH-CAM's gap can be far too wide: by 1 to 3 eV in the monoxides from MnO to NiO (Liu et al., 2020, J. Phys.: Condens. Matter 32, 015502). In our tests it is 0.7 eV too wide in TiO₂, whose shell is empty, and in LiCoO₂, whose cobalt has no moment, it is 6.5 eV where HSE06 gives 4.2.", "As the Fermi level rises through the gap, the defect's charge goes from +3 to −1. (+3/−1) lies 1.03 eV above the valence-band top and 1.02 eV below the conduction-band bottom. It takes more than one electron at once (negative U), and there the charge +2 lies 0.45 eV higher, +1 lies 0.43 eV higher and 0 lies 0.20 eV higher.", "Counting from the valence-band top, the study from r²SCAN+rVV10's energies, in HSE06's gap of 1.8 eV, has (+3/−1) at 0.78 eV. That puts (+3/−1) 1.03 eV below HSE06's conduction-band bottom.", "At a charge of −1, it has 3 Hf at 2.51 Å, where S had 3 Hf at 2.54 Å. At a charge of +3, it has 2 S at 2.18 Å, where S had 3 Hf at 2.54 Å (of which 3 Hf are now 2.82 to 3.92 Å away), and lies 1.5 Å off the site.", "No charge more positive than +3 was calculated, though it may reach one, so a level may be missing. Only the nearest neighbours are listed, so longer bonds may be left out."]}, "run_times": {"this_property": ["Our DFT code, r²SCAN DFPT permittivity and Born charges with their ground state (6 atoms, 128 k-points, further k-points of its own for the field's response): 44 s on 4 vCPUs (AMD EPYC).", "Our DFT code, RPA@r²SCAN dielectric matrix at one q-point with its ground state (6 atoms, 16 k-points, 1,219 empty bands, 150 eV screening cutoff): 18 s on 16 vCPUs (AMD EPYC).", "Our DFT code, DD-RSH-CAM single point (6 atoms, 128 k-points): 29 s on 16 vCPUs (AMD EPYC).", "Our DFT code, DD-RSH-CAM's screened stand-in single point with band energies, 2 runs (6 atoms, 128 k-points): 39 s (bands at 1 k-point) and 54 s (bands at 2 k-points) on 16 vCPUs (AMD EPYC).", "Our DFT code, r²SCAN single point, 2 runs (6 atoms): 6 s (100 k-points) and 9 s (338 k-points) on 4 vCPUs (AMD EPYC).", "Our DFT code, r²SCAN single point with band energies, 4 runs (6 atoms): from 6 s (100 k-points, bands at 39 k-points) to 9 s (100 k-points, bands at 61 k-points) on 4 vCPUs (AMD EPYC), summing to 29 s.", "Our DFT code, HSE06 single point with band energies, 2 runs (6 atoms, 128 k-points): 23 s (bands at 1 k-point) and 40 s (bands at 2 k-points) on 16 vCPUs (AMD EPYC).", "Our DFT code, r²SCAN DFPT Γ-point phonons, permittivity and Born charges with their ground state (6 atoms, 128 k-points, further k-points of its own for the field's response): 25 s on 16 vCPUs (AMD EPYC).", "pydefect, finite-size charge corrections, 29 runs: 2 to 5 s each on 4 vCPUs, summing to 96 s.", "Its runs, timed or not, include those on the perfect crystal, and the semilocal search for the defect's structures."]}}